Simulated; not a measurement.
{"formula": "La2AgP2O", "space_group": "C2/m", "property": "point defect", "of": {"defect": "interstitial H"}, "method": {"name": "r²SCAN supercell at one k-point, searched from several starting structures in PBEsol, corrected for its size, and set against HSE06's band edges", "program": "VASP 6.6.1, with our DFT code for the band edges and the permittivity, and pydefect 0.10.1 for the correction", "known_error": "Hydrogen's levels were 0.07 eV from measured ones on average in eight semiconductors; formation energies were 0.5 eV off for Schottky and Frenkel pairs, nearly all in halides, and a like calculation of neutral oxygen vacancies was 0.8 eV off."}, "notes": ["Charges from +1 to −1 were calculated, in a supercell of 48 atoms whose images lie 10.0 Å apart. There, at one mean-value k-point, away from Γ, VASP relaxed 13 defect structures with PBEsol, and then, with r²SCAN, the best at each charge that the defect held. A relaxation stops, often at its first step in the second functional, once it is predicted to gain under 4 meV more in the first or 8 meV in the second, and that gain is counted. One that runs out of steps may have up to 50 meV left. The size correction (after Kumagai and Oba) uses a static permittivity of 23 to 30 by axis, from our DFT code's perturbation theory with r²SCAN. That functional gives this crystal a direct gap of only 0.41 eV, so the permittivity is a rough one, from a coarse k-mesh that avoids the points of high symmetry.", "H₂ is taken as no richer than at 1000 K and 1 bar, and all else is at 0 K. Steam and hydrogen's other gaseous compounds are counted only as solids at 0 K, so in a crystal that hydrogen reduces easily the true formation energy is higher.", "Only its likeliest places were calculated, so a lower one may have been missed. Only the nearest neighbours are listed, so longer bonds may be left out.", "The remaining notes are on the crystal's structure and ground state.", "r²SCAN puts Cu's and Ag's filled d levels too high, so such a compound's gap is typically 0.6 to 1.1 eV too narrow, and can close."], "caution": "Some of these results are doubtful; see the notes after them.", "values": {"host_band_gap_eV": 0.58, "stable_charges": [1, -1], "transition_levels": [{"charges": "+1/-1", "above_valence_band_eV": 0.25, "below_conduction_band_eV": 0.33}], "formation_energy_with_fermi_level_at_valence_band_top_eV": {"+1": 1.29, "-1": 1.78}, "formation_energy_with_fermi_level_in_mid_gap_eV": 1.5, "growth_for_these_energies": {"favours_the_defect": "most", "chemical_potentials_from_elements_at_0_K_eV": {"H": -0.71}, "in_equilibrium_with": ["H₂ gas at 1000 K and 1 bar"]}}, "structure": {"cell": {"a": 15.312, "b": 4.34, "c": 10.157, "beta": 131.01}, "sites": [["La", "4i", 0.1339, 0, 0.3119], ["La", "4i", 0.1726, 0, 0.7307], ["Ag", "4i", 0.4109, 0, 0.1223], ["P", "4i", 0.1517, 0, 0.0312], ["P", "4i", 0.454, 0, 0.55], ["O", "4i", 0.278, 0, 0.6286]], "relaxed_in": "r²SCAN", "starting_structure": "a calculated one, made by putting other elements into a structure from the Materials Project or the Crystallography Open Database and relaxing it with the learned potential PET-OMat"}, "ground_state": {"method": "r²SCAN", "program": "our DFT code", "energy_above_hull_meV_per_atom": 6, "magnetic_order": "none"}, "notes_on_the_results": {"notes": ["Aligned by the mean electrostatic potential, HSE06's valence-band top lies 0.21 eV below r²SCAN's, and its conduction-band bottom 0.01 eV above r²SCAN's, whose gap is 0.35 eV with the supercell's settings. Unless it is said below, a deep level stays put while those edges move, so its depth changes by that edge's shift.", "The level (+1/−1) takes more than one electron at once (negative U), and there the charge 0 lies 0.23 eV higher by a hydrogen-like estimate.", "At a charge of +1, it has 1 P at 1.49 Å. At a charge of −1, it has 1 Ag at 1.78 Å.", "Much of the conduction-band bottom lies on La, whose 4f levels r²SCAN misplaces, so the defect's levels are less sure than usual."]}, "run_times": {"this_property": ["Our DFT code, r²SCAN single point (12 atoms, 40 k-points): 7 s on 4 vCPUs (Intel Xeon).", "Our DFT code, HSE06 single point with band energies (12 atoms, 72 k-points, bands at 3 k-points): 4.6 min on 16 vCPUs (Intel Xeon).", "Our DFT code, HSE06 single point (12 atoms, 72 k-points): 2.4 min on 16 vCPUs (Intel Xeon).", "Our DFT code, r²SCAN single point with band energies (12 atoms, 81 k-points, bands at 4 k-points): 13 s on 4 vCPUs (Intel Xeon).", "Our DFT code, r²SCAN DFPT permittivity and Born charges with their ground state (12 atoms, 45 k-points): 2.1 min on 16 vCPUs (Intel Xeon).", "Our DFT code, r²SCAN DFPT Γ-point phonons with their ground state (12 atoms, 45 k-points): 9.3 min on 16 vCPUs (Intel Xeon).", "pydefect, finite-size charge corrections, 13 runs: 2 to 3 s each on 4 vCPUs (AMD EPYC), summing to 32 s.", "Its runs, timed or not, include those on the perfect crystal, and any on an element, but not those behind its hull of competing phases."]}}